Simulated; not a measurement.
{"formula": "NbN", "space_group": "Fm-3m", "property": "Bader charges", "method": {"name": "r²SCAN, with Bader's analysis of the density", "program": "our DFT code", "known_error": "In our tests on over 100 crystals, our DFT code's and VASP's mean charges of an element differed by 0.01 e in the median, and by about 0.3 e at most, in perchlorates, where our DFT code's match a calculation with all the electrons."}, "notes": ["A Bader charge is not an oxidation state: in a salt it's usually smaller, and in an alloy it also counts how the atoms share the space.", "Our own script averages the atoms' charges, and gives any maximum of the density on a bond between two like atoms of a non-metal or metalloid to those atoms.", "Electrons between the atoms, as in an electride, count as an atom's unless the density has a maximum there.", "The remaining notes are on the crystal's structure and ground state.", "A real form can lie above another if it is made at high pressure or temperature. DFT can also misrank two forms, as r²SCAN puts rutile above anatase, and hcp Co above bcc."], "caution": "The crystal's structure or ground state is in some doubt; see the notes after the results.", "values": {"mean_charges_e": {"Nb": 1.84, "N": -1.84}, "mean_basin_volumes_Å3": {"Nb": 10.9, "N": 10.5}}, "structure": {"cell": {"a": 4.411}, "sites": [["Nb", "4a", 0, 0, 0], ["N", "4b", 0.5, 0.5, 0.5]], "relaxed_in": "r²SCAN", "starting_structure": "a measured one from the Crystallography Open Database"}, "ground_state": {"method": "r²SCAN", "program": "our DFT code", "energy_above_hull_meV_per_atom": 231, "magnetic_order": "none"}, "notes_on_the_results": {"notes": ["The remaining notes are on the crystal's structure and ground state.", "The crystal lies 231 meV per atom above another structure of this formula, one built by analogy with a form of TaN, in space group P-62m.", "Another structure of this formula, one from the Materials Project in space group P-6m2, lies 225 meV per atom below the crystal."]}, "run_times": {"this_property": ["Our DFT code, r²SCAN single point with Bader charges (2 atoms, 21×21×21 k-mesh): 3 s on 4 vCPUs (AMD EPYC)."]}}